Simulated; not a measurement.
{"formula": "NaAlSiO4", "space_group": "Pca2_1", "property": "Bader charges", "method": {"name": "r²SCAN, with Bader's analysis of the density", "program": "our DFT code", "known_error": "In our tests on over 100 crystals, our DFT code's and VASP's mean charges of an element differed by 0.01 e in the median, and by about 0.3 e at most, in perchlorates, where our DFT code's match a calculation with all the electrons."}, "notes": ["A Bader charge is not an oxidation state: in a salt it's usually smaller, and in an alloy it also counts how the atoms share the space.", "Our own script averages the atoms' charges, and gives any maximum of the density on a bond between two like atoms of a non-metal or metalloid to those atoms.", "The remaining notes are on the crystal's structure and ground state.", "The gap in r²SCAN is typically 20 to 30% too narrow, by our tests."], "structure": {"cell": {"a": 10.259, "b": 5.16, "c": 13.999}, "sites": [["Na", "4a", 0.0243, 0.0487, 0], ["Na", "4a", 0.2123, 0.5582, 0.2476], ["Al", "4a", 0.0274, 0.9404, 0.7491], ["Al", "4a", 0.2203, 0.5472, -0.003], ["Si", "4a", 0.0312, 0.4412, 0.6224], ["Si", "4a", 0.2225, 0.0468, 0.3741], ["O", "4a", 0.0024, 0.856, 0.1515], ["O", "4a", -0.0075, 0.6241, 0.7124], ["O", "4a", 0.0575, 0.4882, 0.0296], ["O", "4a", 0.0708, 0.9875, 0.3482], ["O", "4a", 0.1837, 0.483, 0.5975], ["O", "4a", 0.1908, 0.9628, 0.7825], ["O", "4a", 0.2632, 0.8754, 0.4667], ["O", "4a", 0.2444, 0.3517, 0.3979]], "relaxed_in": "r²SCAN", "starting_structure": "a measured one from the Crystallography Open Database"}, "values": {"mean_charges_e": {"Na": 0.89, "Al": 2.58, "Si": 3.33, "O": -1.7}, "mean_basin_volumes_Å3": {"Na": 9.0, "Al": 3.5, "Si": 2.7, "O": 19.0}}, "ground_state": {"method": "r²SCAN", "program": "our DFT code", "energy_above_hull_meV_per_atom": 0, "magnetic_order": "none"}, "run_times": {"this_property": ["Our DFT code, r²SCAN single point with Bader charges (56 atoms, 60 k-points): 45 s on 16 vCPUs (AMD EPYC)."]}}